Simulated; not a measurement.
{"series": "XPS lines: the O vacancy in a stack of HfO₂/SiO₂ on Si(110), by its depth at interface 2, the first interface of SiO₂ with HfO₂", "what_changes": "its depth. The atom with the hole differs too, as each member says", "about": "These values are gathered from the members' own records, and the series may have further members that aren't given here. A pair of members is compared in the methods that have both. The methods disagree on it if two put it in opposite orders, each by more than any stated margin, and it's otherwise too close to tell if one is within that margin. Signs are counted likewise. A percentage is null where the mean size is within the margin. Agreement between methods doesn't show that they're right.", "quantities": [{"quantity": "the change that the defect makes in an atom's O 1s binding energy, in eV, with the defect in charge 0", "methods_and_checks": ["XPS binding energies by ΔSCF in VASP 6.6.1, with plane waves to 420 eV and PAW potentials, in the screened hybrid HSE06, the meta-GGA r²SCAN and the GGA PBEsol, each self-consistent. A binding energy is the total energy with one core electron taken from one atom, less the ground state's, with the atoms held. The valence electrons relax about the hole. The hole is spherical and has no spin, and the other core electrons are frozen, so there are no multiplets, spin–orbit splittings, satellites or widths. The structures were relaxed beforehand in our DFT code's HSE06. The runs have the one k-point (¼, ¼, ¼). The electron leaves the cell, and the hole's periodic images are removed by this study's own solution of Komsa and Pasquarello's model, with the layers' calculated optical permittivities. That leaves a lone hole at its nearest interface, with the thick layer on each side going on for ever, and with any layer of under 8.5 Å between them as it is. No layer has free carriers. The defect has the lowest form that a search found near its site, from starts that were built by rule or proposed by learned potentials. It's named as it was built, and its bonds show what it became. Only a few of the added and near atoms have a hole. Most near ones were picked for a bond to an added atom or for the largest change of their potential in our DFT code, so they aren't typical. Each charge has the spin that a search for lower electronic states found in our DFT code, and keeps it with the hole. Of the charges that stayed at the defect, those given are up to three that HSE06 has lowest as the Fermi level crosses the gap of Si, with the one at its top, and the neutral one of a bare O vacancy. None under −4 was tried, and those over +4 only for some impurities and added protons. The defect's own images are removed by that model too, with static permittivities, and its cell is lined up with the clean stack at the far atoms. Each binding energy is calculated as a difference from the same line in a gas, and put on an absolute scale by the measured O 1s at 539.9 eV in H₂O (as given in Huang, J. Chem. Theory Comput., 20, 7990, 2024). A shift uses no measured value. The valence edge of Si is its bulk's, at the layer's middle in the clean stack, in each functional's own bands, and a crystal's includes spin–orbit coupling. Its distance from this cell's last filled level is our DFT code's, with r²SCAN's for PBEsol. A measurement from the Fermi level is higher by that level's height over the edge. Against measurements, this study's HSE06 values (r²SCAN's at metals) were off on average by 0.32 eV (28.4%) in 55 shifts of atoms at interfaces or defects (with the right sign in 50 of the 51 of 0.3 eV or more), 0.33 eV (12.1%) in 16 shifts between layers (with the right sign in 16 of the 16 of 0.3 eV or more) and 0.42 eV (42% of a typical shift of 1 eV) in 38 lines counted from another element's or from a metal's Fermi level. Our marks are 25% with nine right signs in ten for each of the first two groups, and 0.5 eV for the third. By those, the first misses. Without GeO₂'s values, whose miss led us to change Ge's PAW file, the first group was 0.29 eV (26.6%) off, and the first misses. 49 more measured values have no calculated one. A measured peak's assignment to a bonding is itself often inferred, and some were measured on another shell, as Ga's and Ge's 3d. Of the shifts in the first two groups, O's 12 were 0.50 eV (32.1%) off. As a test of the frozen core, HSE06's shifts between gas molecules were set against all-electron ΔSCF in PySCF: O 1s was, on average over 15 shifts, 0.02 eV (1%) off. Each value is one atom's, in one small model, and atoms of one bonding differ by a few tenths of an eV in a glass. The core is frozen but for the hole."], "members": [{"member": "a vacancy of O (built at O189), 2.5 Å into the amorphous SiO₂ from interface 1: O167, 2.5 Å from the defect's centre, with bonds to two Si", "HSE06": -0.33, "r²SCAN": -0.33, "PBEsol": -0.3}, {"member": "a vacancy of O (built at O163), 2.2 Å into the amorphous SiO₂ from interface 2: O98, 2.6 Å from the defect's centre, with bonds to two Si", "HSE06": -0.64, "PBEsol": -0.6}, {"member": "a vacancy of O (built at O164), 1.6 Å into the amorphous SiO₂ from interface 2: O126, 2.9 Å from the defect's centre, with bonds to one Hf and one Si", "HSE06": 0.1, "r²SCAN": 0.1, "PBEsol": 0.1}, {"member": "a vacancy of O (built at O122), 1.0 Å into the amorphous SiO₂ from interface 2: O172, 2.5 Å from the defect's centre, with bonds to four Hf", "HSE06": 0.06, "r²SCAN": 0.06, "PBEsol": 0.07}, {"member": "a vacancy of O (built at O122), 1.0 Å into the amorphous SiO₂ from interface 2: O217, 2.6 Å from the defect's centre, with bonds to two Si", "r²SCAN": -0.62}, {"member": "a vacancy of O (built at O286), 0.6 Å into the amorphous SiO₂ from interface 2: O161, 4.9 Å from the defect's centre, with bonds to one Hf and one Si", "HSE06": -0.1, "r²SCAN": -0.09, "PBEsol": -0.08}, {"member": "a vacancy of O (built at O286), 0.6 Å into the amorphous SiO₂ from interface 2: O242, 2.2 Å from the defect's centre, with bonds to three Hf", "HSE06": 0.25, "r²SCAN": 0.25}, {"member": "a vacancy of O (built at O219), 0.9 Å into the amorphous HfO₂ from interface 2: O174, 2.3 Å from the defect's centre, with bonds to two Hf and one Si", "HSE06": 0.36, "r²SCAN": 0.35, "PBEsol": 0.35}, {"member": "a vacancy of O (built at O219), 0.9 Å into the amorphous HfO₂ from interface 2: O242, 2.8 Å from the defect's centre, with bonds to three Hf", "HSE06": -0.07, "r²SCAN": -0.07, "PBEsol": -0.08}, {"member": "a vacancy of O (built at O219), 0.9 Å into the amorphous HfO₂ from interface 2: O284, 3.0 Å from the defect's centre, with bonds to one Hf and one Si", "HSE06": -0.04, "r²SCAN": -0.03, "PBEsol": -0.01}, {"member": "a vacancy of O (built at O242), 1.5 Å into the amorphous HfO₂ from interface 2: O219, 2.6 Å from the defect's centre, with bonds to four Hf", "HSE06": 0.09, "r²SCAN": 0.09, "PBEsol": 0.1}, {"member": "a vacancy of O (built at O242), 1.5 Å into the amorphous HfO₂ from interface 2: O286, 2.4 Å from the defect's centre, with bonds to two Hf and one Si", "HSE06": 0.3, "r²SCAN": 0.3, "PBEsol": 0.31}, {"member": "a vacancy of O (built at O256), 2.9 Å into the amorphous HfO₂ from interface 2: O193, 2.8 Å from the defect's centre, with bonds to three Hf", "note": "Going by the potential at this atom in our DFT code's HSE06, a cell of twice the area would add +0.12 eV to its line.", "HSE06": -0.05, "r²SCAN": -0.04, "PBEsol": -0.01}, {"member": "a vacancy of O (built at O256), 2.9 Å into the amorphous HfO₂ from interface 2: O220, 2.4 Å from the defect's centre, with bonds to three Hf", "note": "Going by the potential at this atom in our DFT code's HSE06, a cell of twice the area would add -0.15 eV to its line.", "HSE06": -0.13, "r²SCAN": -0.1, "PBEsol": -0.1}, {"member": "a vacancy of O (built at O270), 3.5 Å into the amorphous HfO₂ from interface 2: O172, 2.1 Å from the defect's centre, with bonds to four Hf", "HSE06": 0.1, "r²SCAN": 0.12, "PBEsol": 0.1}, {"member": "a vacancy of O (built at O270), 3.5 Å into the amorphous HfO₂ from interface 2: O251, 2.9 Å from the defect's centre, with bonds to three Hf", "note": "Going by the potential at this atom in our DFT code's HSE06, a cell of twice the area would add +0.10 eV to its line.", "HSE06": -0.13, "r²SCAN": -0.13, "PBEsol": -0.1}, {"member": "a vacancy of O (built at O183), 4.8 Å into the amorphous HfO₂ from interface 2: O127, 2.5 Å from the defect's centre, with bonds to three Hf", "HSE06": 0.14, "r²SCAN": 0.15, "PBEsol": 0.17}, {"member": "a vacancy of O (built at O183), 4.8 Å into the amorphous HfO₂ from interface 2: O144, 2.7 Å from the defect's centre, with bonds to four Hf", "note": "Going by the potential at this atom in our DFT code's HSE06, a cell of twice the area would add +0.13 eV to its line.", "r²SCAN": 0.22, "PBEsol": 0.27}]}, {"quantity": "the change that the defect makes in an atom's Si 2p binding energy, in eV, with the defect in charge 0", "methods_and_checks": ["XPS binding energies by ΔSCF in VASP 6.6.1, with plane waves to 420 eV and PAW potentials, in the screened hybrid HSE06, the meta-GGA r²SCAN and the GGA PBEsol, each self-consistent. A binding energy is the total energy with one core electron taken from one atom, less the ground state's, with the atoms held. The valence electrons relax about the hole. The hole is spherical and has no spin, and the other core electrons are frozen, so there are no multiplets, spin–orbit splittings, satellites or widths. The structures were relaxed beforehand in our DFT code's HSE06. The runs have the one k-point (¼, ¼, ¼). The electron leaves the cell, and the hole's periodic images are removed by this study's own solution of Komsa and Pasquarello's model, with the layers' calculated optical permittivities. That leaves a lone hole at its nearest interface, with the thick layer on each side going on for ever, and with any layer of under 8.5 Å between them as it is. No layer has free carriers. The defect has the lowest form that a search found near its site, from starts that were built by rule or proposed by learned potentials. It's named as it was built, and its bonds show what it became. Only a few of the added and near atoms have a hole. Most near ones were picked for a bond to an added atom or for the largest change of their potential in our DFT code, so they aren't typical. Each charge has the spin that a search for lower electronic states found in our DFT code, and keeps it with the hole. Of the charges that stayed at the defect, those given are up to three that HSE06 has lowest as the Fermi level crosses the gap of Si, with the one at its top, and the neutral one of a bare O vacancy. None under −4 was tried, and those over +4 only for some impurities and added protons. The defect's own images are removed by that model too, with static permittivities, and its cell is lined up with the clean stack at the far atoms. Each binding energy is calculated as a difference from the same line in a gas, and put on an absolute scale by the measured Si 2p at 107.3 eV in SiH₄ (as given in Ozaki, arXiv:1607.05544, 2016). A shift uses no measured value. The valence edge of Si is its bulk's, at the layer's middle in the clean stack, in each functional's own bands, and a crystal's includes spin–orbit coupling. Its distance from this cell's last filled level is our DFT code's, with r²SCAN's for PBEsol. A measurement from the Fermi level is higher by that level's height over the edge. Against measurements, this study's HSE06 values (r²SCAN's at metals) were off on average by 0.32 eV (28.4%) in 55 shifts of atoms at interfaces or defects (with the right sign in 50 of the 51 of 0.3 eV or more), 0.33 eV (12.1%) in 16 shifts between layers (with the right sign in 16 of the 16 of 0.3 eV or more) and 0.42 eV (42% of a typical shift of 1 eV) in 38 lines counted from another element's or from a metal's Fermi level. Our marks are 25% with nine right signs in ten for each of the first two groups, and 0.5 eV for the third. By those, the first misses. Without GeO₂'s values, whose miss led us to change Ge's PAW file, the first group was 0.29 eV (26.6%) off, and the first misses. 49 more measured values have no calculated one. A measured peak's assignment to a bonding is itself often inferred, and some were measured on another shell, as Ga's and Ge's 3d. Of the shifts in the first two groups, Si's 36 were 0.20 eV (10.8%) off. As a test of the frozen core, HSE06's shifts between gas molecules were set against all-electron ΔSCF in PySCF: Si 2p was, on average over 5 shifts, 0.26 eV (12%) too large. Each value is one atom's, in one small model, and atoms of one bonding differ by a few tenths of an eV in a glass. The core is frozen but for the hole."], "members": [{"member": "a vacancy of O (built at O189), 2.5 Å into the amorphous SiO₂ from interface 1: Si175, 1.3 Å from the defect's centre, with bonds to three O and one Si", "r²SCAN": -0.64, "PBEsol": -0.54}, {"member": "a vacancy of O (built at O189), 2.5 Å into the amorphous SiO₂ from interface 1: Si228, 1.3 Å from the defect's centre, with bonds to three O and one Si", "HSE06": -0.65, "r²SCAN": -0.7, "PBEsol": -0.6}, {"member": "a vacancy of O (built at O163), 2.2 Å into the amorphous SiO₂ from interface 2: Si136, 1.3 Å from the defect's centre, with bonds to three O and one Hf", "HSE06": -1.2, "r²SCAN": -1.25, "PBEsol": -1.1}, {"member": "a vacancy of O (built at O164), 1.6 Å into the amorphous SiO₂ from interface 2: Si228, 1.4 Å from the defect's centre, with bonds to three O and one Si", "PBEsol": -0.55}, {"member": "a vacancy of O (built at O164), 1.6 Å into the amorphous SiO₂ from interface 2: Si254, 1.3 Å from the defect's centre, with bonds to three O and one Si", "HSE06": -0.6, "r²SCAN": -0.65}, {"member": "a vacancy of O (built at O122), 1.0 Å into the amorphous SiO₂ from interface 2: Si206, 1.4 Å from the defect's centre, with bonds to three O", "HSE06": -1.29, "r²SCAN": -1.33, "PBEsol": -1.16}, {"member": "a vacancy of O (built at O286), 0.6 Å into the amorphous SiO₂ from interface 2: Si228, 1.5 Å from the defect's centre, with bonds to three O", "HSE06": -1.51, "r²SCAN": -1.54, "PBEsol": -1.35}]}, {"quantity": "the change that the defect makes in an atom's Hf 4f binding energy, in eV, with the defect in charge 0", "methods_and_checks": ["XPS binding energies by ΔSCF in VASP 6.6.1, with plane waves to 420 eV and PAW potentials, in the screened hybrid HSE06, the meta-GGA r²SCAN and the GGA PBEsol, each self-consistent. A binding energy is the total energy with one core electron taken from one atom, less the ground state's, with the atoms held. The valence electrons relax about the hole. The hole is spherical and has no spin, and the other core electrons are frozen, so there are no multiplets, spin–orbit splittings, satellites or widths. The structures were relaxed beforehand in our DFT code's HSE06. The runs have the one k-point (¼, ¼, ¼). The electron leaves the cell, and the hole's periodic images are removed by this study's own solution of Komsa and Pasquarello's model, with the layers' calculated optical permittivities. That leaves a lone hole at its nearest interface, with the thick layer on each side going on for ever, and with any layer of under 8.5 Å between them as it is. No layer has free carriers. The defect has the lowest form that a search found near its site, from starts that were built by rule or proposed by learned potentials. It's named as it was built, and its bonds show what it became. Only a few of the added and near atoms have a hole. Most near ones were picked for a bond to an added atom or for the largest change of their potential in our DFT code, so they aren't typical. Each charge has the spin that a search for lower electronic states found in our DFT code, and keeps it with the hole. Of the charges that stayed at the defect, those given are up to three that HSE06 has lowest as the Fermi level crosses the gap of Si, with the one at its top, and the neutral one of a bare O vacancy. None under −4 was tried, and those over +4 only for some impurities and added protons. The defect's own images are removed by that model too, with static permittivities, and its cell is lined up with the clean stack at the far atoms. Each binding energy is calculated as a difference from the same line in a gas. A shift uses no measured value. The valence edge of Si is its bulk's, at the layer's middle in the clean stack, in each functional's own bands, and a crystal's includes spin–orbit coupling. Its distance from this cell's last filled level is our DFT code's, with r²SCAN's for PBEsol. A measurement from the Fermi level is higher by that level's height over the edge. Against measurements, this study's HSE06 values (r²SCAN's at metals) were off on average by 0.32 eV (28.4%) in 55 shifts of atoms at interfaces or defects (with the right sign in 50 of the 51 of 0.3 eV or more), 0.33 eV (12.1%) in 16 shifts between layers (with the right sign in 16 of the 16 of 0.3 eV or more) and 0.42 eV (42% of a typical shift of 1 eV) in 38 lines counted from another element's or from a metal's Fermi level. Our marks are 25% with nine right signs in ten for each of the first two groups, and 0.5 eV for the third. By those, the first misses. Without GeO₂'s values, whose miss led us to change Ge's PAW file, the first group was 0.29 eV (26.6%) off, and the first misses. 49 more measured values have no calculated one. A measured peak's assignment to a bonding is itself often inferred, and some were measured on another shell, as Ga's and Ge's 3d. As a test of the frozen core, HSE06's shifts between gas molecules were set against all-electron ΔSCF in PySCF: Hf 4f was, on average over 3 shifts, 0.29 eV (21%) too large. Each value is one atom's, in one small model, and atoms of one bonding differ by a few tenths of an eV in a glass. The core is frozen but for the hole."], "members": [{"member": "a vacancy of O (built at O286), 0.6 Å into the amorphous SiO₂ from interface 2: Hf283, 2.3 Å from the defect's centre, with bonds to five O", "PBEsol": -0.36}, {"member": "a vacancy of O (built at O219), 0.9 Å into the amorphous HfO₂ from interface 2: Hf184, 1.9 Å from the defect's centre, with bonds to six O", "r²SCAN": -0.49, "PBEsol": -0.37}, {"member": "a vacancy of O (built at O242), 1.5 Å into the amorphous HfO₂ from interface 2: Hf275, 2.0 Å from the defect's centre, with bonds to five O", "note": "Going by the potential at this atom in our DFT code's HSE06, a cell of twice the area would add +0.10 eV to its line.", "HSE06": -0.64, "r²SCAN": -0.62}, {"member": "a vacancy of O (built at O256), 2.9 Å into the amorphous HfO₂ from interface 2: Hf224, 2.1 Å from the defect's centre, with bonds to five O", "HSE06": -0.54, "r²SCAN": -0.52, "PBEsol": -0.42}, {"member": "a vacancy of O (built at O183), 4.8 Å into the amorphous HfO₂ from interface 2: Hf178, 3.3 Å from the defect's centre, with bonds to six O", "HSE06": -0.13, "r²SCAN": -0.14, "PBEsol": -0.14}]}, {"quantity": "the change that the defect makes in an atom's Hf 4f binding energy, in eV, with the defect in charge +2", "methods_and_checks": ["XPS binding energies by ΔSCF in VASP 6.6.1, with plane waves to 420 eV and PAW potentials, in the screened hybrid HSE06, the meta-GGA r²SCAN and the GGA PBEsol, each self-consistent. A binding energy is the total energy with one core electron taken from one atom, less the ground state's, with the atoms held. The valence electrons relax about the hole. The hole is spherical and has no spin, and the other core electrons are frozen, so there are no multiplets, spin–orbit splittings, satellites or widths. The structures were relaxed beforehand in our DFT code's HSE06. The runs have the one k-point (¼, ¼, ¼). The electron leaves the cell, and the hole's periodic images are removed by this study's own solution of Komsa and Pasquarello's model, with the layers' calculated optical permittivities. That leaves a lone hole at its nearest interface, with the thick layer on each side going on for ever, and with any layer of under 8.5 Å between them as it is. No layer has free carriers. The defect has the lowest form that a search found near its site, from starts that were built by rule or proposed by learned potentials. It's named as it was built, and its bonds show what it became. Only a few of the added and near atoms have a hole. Most near ones were picked for a bond to an added atom or for the largest change of their potential in our DFT code, so they aren't typical. Each charge has the spin that a search for lower electronic states found in our DFT code, and keeps it with the hole. Of the charges that stayed at the defect, those given are up to three that HSE06 has lowest as the Fermi level crosses the gap of Si, with the one at its top, and the neutral one of a bare O vacancy. None under −4 was tried, and those over +4 only for some impurities and added protons. The defect's own images are removed by that model too, with static permittivities, and its cell is lined up with the clean stack at the far atoms. Each binding energy is calculated as a difference from the same line in a gas. A shift uses no measured value. The valence edge of Si is its bulk's, at the layer's middle in the clean stack, in each functional's own bands, and a crystal's includes spin–orbit coupling. Its distance from this cell's last filled level is our DFT code's, with r²SCAN's for PBEsol. A measurement from the Fermi level is higher by that level's height over the edge. Against measurements, this study's HSE06 values (r²SCAN's at metals) were off on average by 0.32 eV (28.4%) in 55 shifts of atoms at interfaces or defects (with the right sign in 50 of the 51 of 0.3 eV or more), 0.33 eV (12.1%) in 16 shifts between layers (with the right sign in 16 of the 16 of 0.3 eV or more) and 0.42 eV (42% of a typical shift of 1 eV) in 38 lines counted from another element's or from a metal's Fermi level. Our marks are 25% with nine right signs in ten for each of the first two groups, and 0.5 eV for the third. By those, the first misses. Without GeO₂'s values, whose miss led us to change Ge's PAW file, the first group was 0.29 eV (26.6%) off, and the first misses. 49 more measured values have no calculated one. A measured peak's assignment to a bonding is itself often inferred, and some were measured on another shell, as Ga's and Ge's 3d. As a test of the frozen core, HSE06's shifts between gas molecules were set against all-electron ΔSCF in PySCF: Hf 4f was, on average over 3 shifts, 0.29 eV (21%) too large. Each value is one atom's, in one small model, and atoms of one bonding differ by a few tenths of an eV in a glass. The core is frozen but for the hole."], "members": [{"member": "a vacancy of O (built at O286), 0.6 Å into the amorphous SiO₂ from interface 2: Hf283, 2.3 Å from the defect's centre, with bonds to six O", "note": "With the defect in charge +2, 5 bonds beyond the defect's own atoms have formed or broken, so the changes include a rearrangement of the stack."}, {"member": "a vacancy of O (built at O256), 2.9 Å into the amorphous HfO₂ from interface 2: Hf224, 2.2 Å from the defect's centre, with bonds to six O", "note": "With the defect in charge +2, the defect has rebonded, and left the site at which it was built; O220 lies 2.4 Å from its own site in the clean stack; O220 has moved onto the site of O256.", "r²SCAN": 0.65, "PBEsol": 0.55}, {"member": "a vacancy of O (built at O270), 3.5 Å into the amorphous HfO₂ from interface 2: Hf224, 2.0 Å from the defect's centre, with bonds to six O", "note": "With the defect in charge +2, the defect has rebonded, and left the site at which it was built; O251 lies 1.7 Å from its own site in the clean stack; 4 bonds beyond the defect's own atoms have formed or broken, so the changes include a rearrangement of the stack.", "HSE06": 0.64, "r²SCAN": 0.59, "PBEsol": 0.54}, {"member": "a vacancy of O (built at O270), 3.5 Å into the amorphous HfO₂ from interface 2: Hf282, 3.4 Å from the defect's centre, with bonds to seven O", "note": "With the defect in charge +2, the defect has rebonded, and left the site at which it was built; O251 lies 1.7 Å from its own site in the clean stack; 4 bonds beyond the defect's own atoms have formed or broken, so the changes include a rearrangement of the stack. Going by the potential at this atom in our DFT code's HSE06, a cell of twice the area would add -0.11 eV to its line.", "HSE06": 0.89, "PBEsol": 0.77}, {"member": "a vacancy of O (built at O183), 4.8 Å into the amorphous HfO₂ from interface 2: Hf178, 3.4 Å from the defect's centre, with bonds to six O", "note": "With the defect in charge +2, 13 bonds beyond the defect's own atoms have formed or broken, so the changes include a rearrangement of the stack."}, {"member": "a vacancy of O (built at O183), 4.8 Å into the amorphous HfO₂ from interface 2: Hf195, 1.9 Å from the defect's centre, with bonds to seven O", "note": "With the defect in charge +2, 13 bonds beyond the defect's own atoms have formed or broken, so the changes include a rearrangement of the stack."}]}, {"quantity": "the change that the defect makes in an atom's O 1s binding energy, in eV, with the defect in charge +2", "methods_and_checks": ["XPS binding energies by ΔSCF in VASP 6.6.1, with plane waves to 420 eV and PAW potentials, in the screened hybrid HSE06, the meta-GGA r²SCAN and the GGA PBEsol, each self-consistent. A binding energy is the total energy with one core electron taken from one atom, less the ground state's, with the atoms held. The valence electrons relax about the hole. The hole is spherical and has no spin, and the other core electrons are frozen, so there are no multiplets, spin–orbit splittings, satellites or widths. The structures were relaxed beforehand in our DFT code's HSE06. The runs have the one k-point (¼, ¼, ¼). The electron leaves the cell, and the hole's periodic images are removed by this study's own solution of Komsa and Pasquarello's model, with the layers' calculated optical permittivities. That leaves a lone hole at its nearest interface, with the thick layer on each side going on for ever, and with any layer of under 8.5 Å between them as it is. No layer has free carriers. The defect has the lowest form that a search found near its site, from starts that were built by rule or proposed by learned potentials. It's named as it was built, and its bonds show what it became. Only a few of the added and near atoms have a hole. Most near ones were picked for a bond to an added atom or for the largest change of their potential in our DFT code, so they aren't typical. Each charge has the spin that a search for lower electronic states found in our DFT code, and keeps it with the hole. Of the charges that stayed at the defect, those given are up to three that HSE06 has lowest as the Fermi level crosses the gap of Si, with the one at its top, and the neutral one of a bare O vacancy. None under −4 was tried, and those over +4 only for some impurities and added protons. The defect's own images are removed by that model too, with static permittivities, and its cell is lined up with the clean stack at the far atoms. Each binding energy is calculated as a difference from the same line in a gas, and put on an absolute scale by the measured O 1s at 539.9 eV in H₂O (as given in Huang, J. Chem. Theory Comput., 20, 7990, 2024). A shift uses no measured value. The valence edge of Si is its bulk's, at the layer's middle in the clean stack, in each functional's own bands, and a crystal's includes spin–orbit coupling. Its distance from this cell's last filled level is our DFT code's, with r²SCAN's for PBEsol. A measurement from the Fermi level is higher by that level's height over the edge. Against measurements, this study's HSE06 values (r²SCAN's at metals) were off on average by 0.32 eV (28.4%) in 55 shifts of atoms at interfaces or defects (with the right sign in 50 of the 51 of 0.3 eV or more), 0.33 eV (12.1%) in 16 shifts between layers (with the right sign in 16 of the 16 of 0.3 eV or more) and 0.42 eV (42% of a typical shift of 1 eV) in 38 lines counted from another element's or from a metal's Fermi level. Our marks are 25% with nine right signs in ten for each of the first two groups, and 0.5 eV for the third. By those, the first misses. Without GeO₂'s values, whose miss led us to change Ge's PAW file, the first group was 0.29 eV (26.6%) off, and the first misses. 49 more measured values have no calculated one. A measured peak's assignment to a bonding is itself often inferred, and some were measured on another shell, as Ga's and Ge's 3d. Of the shifts in the first two groups, O's 12 were 0.50 eV (32.1%) off. As a test of the frozen core, HSE06's shifts between gas molecules were set against all-electron ΔSCF in PySCF: O 1s was, on average over 15 shifts, 0.02 eV (1%) off. Each value is one atom's, in one small model, and atoms of one bonding differ by a few tenths of an eV in a glass. The core is frozen but for the hole."], "members": [{"member": "a vacancy of O (built at O286), 0.6 Å into the amorphous SiO₂ from interface 2: O161, 4.4 Å from the defect's centre, with bonds to two Si and one Hf", "note": "With the defect in charge +2, 5 bonds beyond the defect's own atoms have formed or broken, so the changes include a rearrangement of the stack."}, {"member": "a vacancy of O (built at O286), 0.6 Å into the amorphous SiO₂ from interface 2: O242, 1.7 Å from the defect's centre, with bonds to three Hf", "note": "With the defect in charge +2, 5 bonds beyond the defect's own atoms have formed or broken, so the changes include a rearrangement of the stack.", "r²SCAN": 1.0, "PBEsol": 0.9}, {"member": "a vacancy of O (built at O219), 0.9 Å into the amorphous HfO₂ from interface 2: O174, 2.1 Å from the defect's centre, with bonds to one Hf and one Si", "note": "With the defect in charge +2, 6 bonds beyond the defect's own atoms have formed or broken, so the changes include a rearrangement of the stack."}, {"member": "a vacancy of O (built at O219), 0.9 Å into the amorphous HfO₂ from interface 2: O242, 2.7 Å from the defect's centre, with bonds to three Hf", "note": "With the defect in charge +2, 6 bonds beyond the defect's own atoms have formed or broken, so the changes include a rearrangement of the stack."}, {"member": "a vacancy of O (built at O256), 2.9 Å into the amorphous HfO₂ from interface 2: O193, 2.8 Å from the defect's centre, with bonds to three Hf", "note": "With the defect in charge +2, the defect has rebonded, and left the site at which it was built; O220 lies 2.4 Å from its own site in the clean stack; O220 has moved onto the site of O256.", "HSE06": 1.32}, {"member": "a vacancy of O (built at O256), 2.9 Å into the amorphous HfO₂ from interface 2: O220, 0.2 Å from the defect's centre, with bonds to four Hf", "note": "With the defect in charge +2, the defect has rebonded, and left the site at which it was built; O220 lies 2.4 Å from its own site in the clean stack; O220 has moved onto the site of O256."}, {"member": "a vacancy of O (built at O270), 3.5 Å into the amorphous HfO₂ from interface 2: O172, 2.2 Å from the defect's centre, with bonds to four Hf", "note": "With the defect in charge +2, the defect has rebonded, and left the site at which it was built; O251 lies 1.7 Å from its own site in the clean stack; 4 bonds beyond the defect's own atoms have formed or broken, so the changes include a rearrangement of the stack.", "HSE06": 0.45, "r²SCAN": 0.44, "PBEsol": 0.38}]}]}